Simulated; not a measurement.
{"material": "Fm-3m TiN(100) on P6₃/mmc Hf₃Al₃C₅(0001)", "family": "joints between two conductors", "design": {"substrate": "Hf3Al3C5", "film": "TiN", "fit": 1}, "method": "One abrupt interface between two stoichiometric slabs in vacuum, at 0 K, with the film strained to the substrate. Indices are on the axes of each space group's standard setting. Each crystal was relaxed beforehand in r²SCAN+rVV10 in VASP. The learned potential PET-MAD ranked its faces and endings, and with D3 chose the arrangement, and but for magnetic metals and some other magnets set the film's thinning and inner displacements and each slab's far face, which DFT holds as they are. r²SCAN+rVV10 in our DFT code (PAW, 480 eV, dipole correction) relaxed up to 6 Å on each side of the interface, and the same atoms of each slab alone, for up to three pairs of endings. The values are those of the pair with the highest work of separation less the cost of its two cuts, which is the potential's less what the bare slabs gain in DFT.", "check_against_measurements": {"summary": "The works were compared with published values for 30 pairs. The 6 pairs of solid elements, whose values rest on estimated surface energies, were 0.27 J/m² off (root mean square), but the 24 of a metal on a carbide, nitride or boride, mostly measured as liquid drops and then raised by 28% (the median by which the solid metals' calculated surface energies exceed their liquids' measured surface tensions), were 1.3 J/m² too high on average, and their differences hardly beat predicting none (1.15 against 1.26 J/m²). The work functions of 41 faces, nearly all of elements, were 0.31 eV off, and 0.11 eV too low on average. Works between other compounds, and the distance, are unchecked. About a fifth of the library was added after this comparison: most of its magnets, ordered alloys and semimetals, every crystal of over 24 atoms, and those with Pr, Nd or a noble gas.", "properties": {"work of separation": {"bar": "missed, with an error in a change of 1.18 J/m², against a bar of 0.45 and 1.44 for predicting no change", "least_change_taken_as_resolved": "1.45 J/m²"}, "contact potential": {"bar": "missed, with an error in a change of 0.41 eV, against a bar of 0.30 and 0.82 for predicting no change", "least_change_taken_as_resolved": "0.45 eV"}}}, "warnings": ["Nothing tests how far the two crystals would react in time, or whether this interface could be grown. Other faces, endings or oxygen contents can give very different values."], "caution": "Some of these results are doubtful; see the notes after them.", "substrate": {"formula": "Hf3Al3C5", "space_group": "P6_3/mmc", "lattice_lengths_A": [3.312, 3.312, 27.327], "face": "(0001)", "cells_in_the_ending": 1, "outer_planes_before_relaxing": "Al, C at 0.7 Å, Hf at 2.2 Å", "on_the_relaxed_bare_face": "each element's outermost atom lies at a depth of 0.0 Å for Al, 0.6 Å for C and 2.2 Å for Hf", "bare_work_function_eV": 3.3}, "film": {"formula": "TiN", "space_group": "Fm-3m", "lattice_lengths_A": [4.233, 4.233, 4.233], "face": "(100)", "cells_in_the_ending": 1, "outer_planes_before_relaxing": "TiN, TiN at 2.1 Å", "on_the_relaxed_bare_face": "each element's outermost atom lies at a depth of 0.0 Å for N and 0.2 Å for Ti", "note": "The lattice lengths are the unstrained crystal's, and the bare levels the strained film's.", "bare_work_function_eV": 2.79}, "fit": "8 cells of TiN(100) on 7 of Hf₃Al₃C₅(0001), with [01-1] along [1-100], in 66.5 Å² and 173 atoms; the film is strained by −3.2% and −4.2% in the plane and +1.4% along its normal", "values": {"work_of_separation_J_per_m2": 2.03, "shortest_distance_across_A": 1.95, "contact_potential_eV": -0.51}, "standard_errors": {}, "definitions": {"work_of_separation_J_per_m2": "The energy to part the interface into two relaxed slabs, with the film still strained.", "shortest_distance_across_A": "The shortest distance between an atom of the substrate and one of the film.", "contact_potential_eV": "The film's work function less the substrate's, on the bare faces that join."}, "search": ["the learned potential PET-MAD, with D3's dispersion, relaxed 32 placings of 2 pairs of endings, and has a work of separation of 1.91 J/m² for this one", "Hf₃Al₃C₅ ends, before relaxing and in one cell of its face, in Al, C at 0.7 Å, Hf at 2.2 Å", "TiN ends, before relaxing and in one cell of its face, in TiN, TiN at 2.1 Å"], "other_endings": ["in the same DFT with Hf₃Al₃C₅ ending in AlC, Al at 2.0 Å, C at 2.7 Å, which ranks 0.26 J/m² behind: contact potential −1.51 eV and work of separation 1.83 J/m², with a bare work function of 4.30 eV for Hf₃Al₃C₅ and N–Al nearest across (its joined cell's furthest atom, of Al, moved 0.28 Å)"], "bonding": "shortest distance across 1.95 Å (N–Al, the film's atom first); contacts within 1.17 times their covalent radii and 0.7 Å of both atoms' shortest: N–Al 7.5 per nm² at 1.95–2.11 Å, Ti–Al 6.0 per nm² at 2.76–2.91 Å", "structure": {"cell_A": [[0.0, 5.737, 0.0], [-11.593, -2.868, 0.0], [0.0, 0.0, 38.4]], "symbols": "Al C Al C Hf C Hf C Hf C Al Al C Al C Hf C Hf C Hf C Al Al C Al C Hf C Hf C Hf C Al Al C Al C Hf C Hf C Hf C Al Al C Al C Hf C Hf C Hf C Al Al C Al C Hf C Hf C Hf C Al Al C Al C Hf C Hf C Hf C Al Ti N Ti N Ti N Ti N Ti N Ti N Ti N Ti N Ti N Ti N Ti N Ti N Ti N Ti N Ti N Ti N Ti N Ti N Ti N Ti N Ti N Ti N Ti N Ti N Ti N Ti N Ti N Ti N Ti N Ti N Ti N Ti N Ti N Ti N Ti N Ti N Ti N Ti N Ti N Ti N Ti N Ti N Ti N Ti N Ti N Ti N Ti N Ti N", "substrate_atoms": 77, "positions_from_the_learned_potential_A": [[-9.94, -0.0, 6.7], [-8.28, 0.95, 6.92], [-8.28, 0.96, 8.88], [-9.94, 0.0, 9.79], [-9.94, 1.91, 11.17], [-8.28, 0.96, 12.46], [-9.94, -0.0, 13.78], [-9.94, 1.91, 15.16], [-8.29, 0.96, 16.36], [-9.94, 0.0, 17.84], [-9.93, 1.86, 18.67], [-6.63, -0.0, 6.7], [-4.97, 0.95, 6.92], [-4.97, 0.96, 8.88], [-6.62, 0.0, 9.79], [-6.63, 1.91, 11.17], [-4.97, 0.96, 12.46], [-6.62, -0.0, 13.79], [-6.62, 1.91, 15.17], [-4.98, 0.95, 16.4], [-6.57, -0.01, 17.91], [-6.7, 1.86, 18.67], [-8.28, 2.87, 6.7], [-6.63, 3.82, 6.92], [-6.62, 3.83, 8.88], [-8.28, 2.87, 9.79], [-8.28, -0.96, 11.17], [-6.62, 3.82, 12.46], [-8.28, 2.87, 13.79], [-8.28, -0.96, 15.17], [-6.6, 3.83, 16.41], [-8.31, 2.87, 17.98], [-8.25, -0.94, 18.56], [-3.32, -0.0, 6.7], [-1.66, 0.95, 6.92], [-1.65, 0.96, 8.88], [-3.31, 0.0, 9.79], [-3.31, 1.91, 11.17], [-1.66, 0.96, 12.46], [-3.31, -0.0, 13.79], [-3.32, 1.91, 15.17], [-1.68, 0.96, 16.41], [-3.24, -0.01, 17.96], [-3.43, 1.88, 18.67], [-4.97, 2.87, 6.7], [-3.31, 3.82, 6.92], [-3.31, 3.83, 8.88], [-4.97, 2.87, 9.79], [-4.97, -0.96, 11.17], [-3.31, 3.82, 12.46], [-4.97, 2.87, 13.8], [-4.96, -0.96, 15.17], [-3.29, 3.82, 16.4], [-5.04, 2.86, 17.96], [-4.85, -0.99, 18.66], [-0.0, 5.73, 6.7], [-9.94, -1.92, 6.92], [-9.94, -1.91, 8.88], [-11.59, -2.87, 9.79], [-0.0, 1.91, 11.17], [-9.94, -1.91, 12.46], [-0.0, 0.0, 13.79], [-0.01, 1.91, 15.17], [-9.94, -1.9, 16.4], [-11.56, 2.87, 17.98], [-0.04, 1.93, 18.56], [-1.66, 2.87, 6.7], [-0.0, 3.82, 6.92], [-11.59, 0.96, 8.88], [-1.66, 2.87, 9.79], [-1.66, 4.78, 11.17], [0.0, 3.82, 12.46], [-1.66, 2.87, 13.79], [-1.66, 4.78, 15.17], [-11.58, 0.96, 16.36], [-1.71, 2.86, 17.92], [-1.57, 4.73, 18.67], [-1.21, 1.74, 31.48], [-11.36, -2.56, 31.7], [-11.36, -2.56, 29.44], [-1.21, 1.74, 29.46], [-1.21, 1.74, 27.34], [-11.36, -2.56, 27.31], [-11.36, -2.56, 25.17], [-1.21, 1.74, 25.2], [-1.21, 1.74, 23.04], [-11.36, -2.56, 23.05], [-11.37, -2.55, 21.0], [-1.21, 1.75, 20.85], [-1.21, 4.61, 31.48], [-11.36, 0.31, 31.7], [-11.36, 0.31, 29.44], [-1.21, 4.61, 29.46], [-1.21, 4.61, 27.34], [-11.36, 0.31, 27.31], [-11.36, 0.31, 25.17], [-1.21, 4.61, 25.18], [-1.21, 4.62, 23.03], [-11.36, 0.31, 23.08], [-11.35, 0.3, 21.08], [-1.25, 4.62, 20.64], [-4.11, 1.74, 31.48], [-2.66, 0.31, 31.7], [-2.66, 0.31, 29.44], [-4.11, 1.74, 29.46], [-4.11, 1.74, 27.34], [-2.66, 0.31, 27.31], [-2.66, 0.31, 25.17], [-4.11, 1.74, 25.18], [-4.11, 1.75, 23.02], [-2.67, 0.31, 23.07], [-2.68, 0.31, 21.05], [-4.05, 1.76, 20.67], [-4.11, 4.61, 31.48], [-2.66, 3.18, 31.7], [-2.66, 3.18, 29.44], [-4.11, 4.61, 29.46], [-4.11, 4.61, 27.34], [-2.66, 3.18, 27.31], [-2.66, 3.18, 25.18], [-4.11, 4.61, 25.18], [-4.12, 4.61, 23.01], [-2.66, 3.18, 23.08], [-2.64, 3.18, 21.07], [-4.17, 4.63, 20.69], [-7.01, 1.74, 31.48], [-5.56, 0.31, 31.7], [-5.56, 0.31, 29.44], [-7.01, 1.74, 29.46], [-7.01, 1.74, 27.34], [-5.56, 0.31, 27.31], [-5.56, 0.31, 25.17], [-7.01, 1.74, 25.18], [-7.01, 1.75, 23.03], [-5.56, 0.31, 23.08], [-5.58, 0.31, 21.07], [-6.97, 1.75, 20.63], [-7.01, -1.13, 31.48], [-5.56, 3.18, 31.7], [-5.56, 3.18, 29.44], [-7.01, -1.13, 29.46], [-7.01, -1.12, 27.34], [-5.56, 3.18, 27.31], [-5.56, 3.18, 25.17], [-7.01, -1.13, 25.2], [-7.02, -1.13, 23.05], [-5.56, 3.18, 23.07], [-5.54, 3.18, 21.04], [-7.01, -1.12, 20.86], [-9.91, 1.74, 31.48], [-8.46, 0.31, 31.7], [-8.46, 0.31, 29.44], [-9.91, 1.74, 29.46], [-9.91, 1.74, 27.34], [-8.46, 0.31, 27.31], [-8.46, 0.31, 25.18], [-9.91, 1.74, 25.18], [-9.91, 1.75, 23.02], [-8.46, 0.31, 23.09], [-8.46, 0.3, 21.08], [-9.91, 1.75, 20.63], [-9.91, -1.13, 31.48], [-8.46, 3.18, 31.7], [-8.46, 3.18, 29.44], [-9.91, -1.13, 29.46], [-9.91, -1.12, 27.34], [-8.46, 3.18, 27.31], [-8.46, 3.18, 25.16], [-9.91, -1.13, 25.2], [-9.91, -1.13, 23.05], [-8.46, 3.18, 23.05], [-8.45, 3.19, 21.0], [-9.91, -1.12, 20.88]], "relaxed_positions_A": [[-9.94, -0.0, 6.7], [-8.28, 0.95, 6.92], [-8.28, 0.96, 8.88], [-9.94, 0.0, 9.79], [-9.94, 1.91, 11.17], [-8.28, 0.96, 12.46], [-9.94, -0.0, 13.78], [-9.94, 1.92, 15.16], [-8.29, 0.96, 16.36], [-9.94, -0.0, 17.83], [-9.93, 1.85, 18.68], [-6.63, -0.0, 6.7], [-4.97, 0.95, 6.92], [-4.97, 0.96, 8.88], [-6.62, 0.0, 9.79], [-6.63, 1.91, 11.17], [-4.97, 0.96, 12.46], [-6.62, -0.0, 13.79], [-6.62, 1.92, 15.17], [-4.99, 0.96, 16.4], [-6.56, -0.02, 17.93], [-6.71, 1.86, 18.69], [-8.28, 2.87, 6.7], [-6.63, 3.82, 6.92], [-6.62, 3.83, 8.88], [-8.28, 2.87, 9.79], [-8.28, -0.96, 11.17], [-6.62, 3.82, 12.46], [-8.28, 2.87, 13.8], [-8.27, -0.95, 15.17], [-6.61, 3.83, 16.42], [-8.31, 2.87, 17.98], [-8.26, -0.93, 18.58], [-3.32, -0.0, 6.7], [-1.66, 0.95, 6.92], [-1.65, 0.96, 8.88], [-3.31, 0.0, 9.79], [-3.31, 1.91, 11.17], [-1.66, 0.96, 12.46], [-3.32, 0.0, 13.8], [-3.32, 1.91, 15.18], [-1.67, 0.96, 16.42], [-3.24, -0.01, 17.96], [-3.44, 1.87, 18.68], [-4.97, 2.87, 6.7], [-3.31, 3.82, 6.92], [-3.31, 3.83, 8.88], [-4.97, 2.87, 9.79], [-4.97, -0.96, 11.17], [-3.31, 3.82, 12.46], [-4.97, 2.87, 13.8], [-4.96, -0.95, 15.18], [-3.29, 3.83, 16.4], [-5.04, 2.86, 17.96], [-4.84, -0.99, 18.67], [-0.0, 5.73, 6.7], [-9.94, -1.92, 6.92], [-9.94, -1.91, 8.88], [-11.59, -2.87, 9.79], [-0.0, 1.91, 11.17], [-9.94, -1.91, 12.46], [-0.0, 0.01, 13.8], [-0.01, 1.92, 15.17], [-9.94, -1.89, 16.41], [-11.56, 2.87, 17.98], [-0.02, 1.93, 18.58], [-1.66, 2.87, 6.7], [-0.0, 3.82, 6.92], [-11.59, 0.96, 8.88], [-1.66, 2.87, 9.79], [-1.66, 4.78, 11.17], [0.0, 3.82, 12.46], [-1.66, 2.87, 13.79], [-1.66, 4.78, 15.17], [-11.58, 0.96, 16.37], [-1.72, 2.85, 17.93], [-1.56, 4.73, 18.68], [-1.22, 1.72, 31.49], [-11.36, -2.58, 31.71], [-11.37, -2.58, 29.45], [-1.22, 1.72, 29.47], [-1.22, 1.72, 27.35], [-11.36, -2.58, 27.32], [-11.36, -2.58, 25.15], [-1.22, 1.72, 25.22], [-1.22, 1.72, 23.06], [-11.36, -2.58, 23.03], [-11.37, -2.55, 20.99], [-1.23, 1.72, 20.89], [-1.22, 4.59, 31.49], [-11.36, 0.29, 31.71], [-11.37, 0.29, 29.45], [-1.22, 4.59, 29.47], [-1.22, 4.59, 27.35], [-11.36, 0.29, 27.32], [-11.36, 0.29, 25.15], [-1.22, 4.59, 25.21], [-1.22, 4.6, 23.1], [-11.36, 0.29, 23.05], [-11.36, 0.28, 21.05], [-1.26, 4.6, 20.63], [-4.12, 1.72, 31.49], [-2.67, 0.29, 31.71], [-2.67, 0.29, 29.45], [-4.12, 1.72, 29.47], [-4.12, 1.72, 27.35], [-2.67, 0.29, 27.32], [-2.67, 0.29, 25.14], [-4.12, 1.72, 25.21], [-4.12, 1.73, 23.07], [-2.67, 0.29, 23.06], [-2.69, 0.29, 21.05], [-4.07, 1.73, 20.65], [-4.12, 4.59, 31.49], [-2.67, 3.16, 31.71], [-2.67, 3.16, 29.45], [-4.12, 4.59, 29.47], [-4.12, 4.59, 27.35], [-2.67, 3.16, 27.32], [-2.66, 3.16, 25.15], [-4.12, 4.59, 25.21], [-4.12, 4.59, 23.06], [-2.67, 3.16, 23.06], [-2.65, 3.16, 21.07], [-4.17, 4.6, 20.66], [-7.02, 1.72, 31.49], [-5.57, 0.29, 31.71], [-5.57, 0.29, 29.45], [-7.02, 1.72, 29.47], [-7.02, 1.72, 27.35], [-5.57, 0.29, 27.32], [-5.57, 0.29, 25.15], [-7.02, 1.72, 25.21], [-7.01, 1.73, 23.09], [-5.57, 0.29, 23.06], [-5.59, 0.29, 21.07], [-6.98, 1.73, 20.63], [-7.02, -1.15, 31.49], [-5.57, 3.16, 31.71], [-5.57, 3.16, 29.45], [-7.02, -1.15, 29.47], [-7.02, -1.14, 27.35], [-5.57, 3.16, 27.32], [-5.56, 3.16, 25.14], [-7.02, -1.15, 25.22], [-7.02, -1.15, 23.06], [-5.57, 3.16, 23.05], [-5.55, 3.16, 21.04], [-7.0, -1.15, 20.89], [-9.91, 1.72, 31.49], [-8.46, 0.29, 31.71], [-8.47, 0.29, 29.45], [-9.91, 1.72, 29.47], [-9.91, 1.72, 27.35], [-8.46, 0.29, 27.32], [-8.47, 0.29, 25.15], [-9.91, 1.72, 25.21], [-9.91, 1.73, 23.08], [-8.46, 0.29, 23.05], [-8.47, 0.27, 21.05], [-9.92, 1.73, 20.62], [-9.91, -1.15, 31.49], [-8.46, 3.16, 31.71], [-8.47, 3.16, 29.45], [-9.91, -1.15, 29.47], [-9.91, -1.14, 27.35], [-8.46, 3.16, 27.32], [-8.46, 3.16, 25.15], [-9.91, -1.15, 25.21], [-9.91, -1.15, 23.06], [-8.47, 3.16, 23.02], [-8.46, 3.19, 20.98], [-9.92, -1.15, 20.9]], "largest_force_eV_per_A": 0.045}, "notes_on_the_results": {"warnings": ["Hf₃Al₃C₅ has few states at its Fermi level, which its faces, strain or doping can therefore move, and it's calculated without spin–orbit coupling."]}, "run_times": ["structure search with the learned potential PET-MAD and D3 (173 atoms): 170 s on 16 vCPUs (Intel Xeon).", "r²SCAN+rVV10 relaxation of a slab in our DFT code, 5 runs (77 to 173 atoms): 60 to 479 s each on 16 vCPUs (AMD EPYC).", "r²SCAN+rVV10 single point of a slab in our DFT code, 2 runs (173 atoms): 384 to 467 s each on 60 vCPUs (AMD EPYC).", "r²SCAN+rVV10 single point of a slab in our DFT code, 3 runs (77 to 96 atoms): 234 to 351 s each on 16 vCPUs (AMD EPYC, Intel Xeon)."]}